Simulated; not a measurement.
{"formula": "La3NbO4Se2F2", "space_group": "Pnma", "property": "band gap", "method": {"name": "HSE06, without phonons or spin–orbit coupling, but for the values that name the coupling", "program": "dft", "known_error": "In our tests on 25 oxides of early transition metals to which it gave 2 to 4 eV, HSE06 missed the measured gap, mostly an edge of absorption, by 0.4 eV on average, and was usually too wide."}, "structure": {"cell": {"a": 11.357, "b": 4.006, "c": 18.173}, "sites": [["La", "4c", 0.004, 0.25, 0.1067], ["La", "4c", 0.0656, 0.25, 0.6987], ["La", "4c", 0.2938, 0.25, 0.9679], ["Nb", "4c", 0.1938, 0.25, 0.3046], ["O", "4c", 0.0547, 0.25, 0.2458], ["O", "4c", 0.282, 0.25, 0.3999], ["O", "4c", 0.3153, 0.25, 0.2398], ["O", "4c", 0.3277, 0.25, 0.8203], ["Se", "4c", 0.007, 0.25, 0.42], ["Se", "4c", 0.2851, 0.25, 0.5915], ["F", "4c", 0.0618, 0.25, 0.8314], ["F", "4c", 0.0692, 0.25, 0.9732]], "relaxed_in": "r²SCAN", "starting_structure": "a calculated one from the Materials Project"}, "values": {"band_gap_eV": 2.66, "gap_type": "direct", "valence_top_at": "Γ", "conduction_bottom_at": "Γ", "least_direct_gap_eV": 2.66, "band_gap_with_spin_orbit_eV": 2.6}, "ground_state": {"method": "r²SCAN", "program": "dft", "energy_above_hull_meV_per_atom": 0, "band_gap_eV": 2.0, "magnetic_order": "none"}, "notes_on_the_results": {"notes": ["The gap with spin–orbit coupling is HSE06's, less the 0.06 eV that the coupling takes from the gap in r²SCAN on this structure."]}, "run_times": {"this_property": ["HSE06 single point with band energies (48 atoms, 10 k-points, bands at 3 k-points): 91 s on 32 vCPUs (AMD EPYC).", "r²SCAN+SOC single point with band energies (48 atoms, 12 k-points, with a search for the band edges over many further k-points): 2.4 min on 16 vCPUs (AMD EPYC).", "Together these used 87 vCPU-minutes.", "Of these, the runs added for a study of the band edges with spin–orbit coupling (methods run: r²SCAN+SOC) used 38 vCPU-minutes.", "A calculation may also rest on runs that weren't added for it."]}}